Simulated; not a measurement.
{"formula": "RhAs3", "space_group": "Im-3", "property": "the elastic constants, and the bulk, shear and Young's moduli", "method": {"name": "small strains, starting from the crystal as relaxed in r²SCAN+D4", "program": "our DFT code", "run_in": "r²SCAN+D4", "as_run": ["Our DFT code strained the relaxed crystal, in r²SCAN+D4."], "in_general": "The cell is strained slightly along each independent direction, its atoms are relaxed, and the elastic constants are read from the stresses, in the ground state's own method and magnetic order. The moduli are Hill's means for a dense polycrystal at 0 K. They say how a perfect crystal gives at first, and nothing of when it yields or breaks. Our DFT code, VASP or ABINIT gives the forces and stresses, and our own scripts fit the constants to them. Outside our DFT code they also relax the atoms, and they correct VASP's stress for its cutoff."}, "notes": ["Our DFT code strained the relaxed crystal, in r²SCAN+D4."], "structure": {"cell": {"a": 8.469}, "sites": [["Rh", "8c", 0.25, 0.25, 0.25], ["As", "24g", 0, 0.1457, 0.3484]], "relaxed_in": "r²SCAN+D4", "starting_structure": "a measured one from the Crystallography Open Database"}, "values": {"bulk_modulus_in_GPa": 133, "shear_modulus_in_GPa": 85, "Young's_modulus_in_GPa": 211}, "notes_on_the_results": {"notes": ["Elastic constants in GPa (atoms relaxed under strains of about 2%): C₁₁ = 256, C₁₂ = 71.0, C₄₄ = 81.1.", "A polycrystal, by Hill's mean: bulk modulus 133 GPa, shear modulus 85.4 GPa, Young's modulus 211 GPa, Poisson's ratio 0.23.", "A scan of these strained cells with the program dftd4 found no sharp step in D4."]}, "run_times": {"this_calculation": ["Our DFT code, r²SCAN+D4 relaxation in a fixed cell for the elastic constants, 3 runs (16 atoms, 9×9×9 k-mesh): from 24 s (2 steps) to 4.5 min (4 steps) on 16 vCPUs, summing to 8.0 min.", "dftd4, D4 dispersion coefficients under strain (16 atoms): 1 s on 4 vCPUs (AMD EPYC).", "Together these used 2.1 vCPU-hours."]}}